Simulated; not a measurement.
{"formula": "CsSb(PO4)2", "space_group": "P-3", "property": "point defect", "of": {"defect": "interstitial Cs"}, "method": {"name": "r²SCAN supercell at one k-point, searched from several starting structures in PBEsol, corrected for its size, and set against HSE06's band edges", "program": "VASP 6.6.1, with our DFT code for the band edges and the permittivity, and pydefect 0.10.1 for the correction"}, "notes": ["Charges from +1 to −1 were calculated, in a supercell of 48 atoms whose images lie 9.7 Å apart. There, at one mean-value k-point, away from Γ, VASP relaxed four defect structures with PBEsol, and then, with r²SCAN, the best at each charge that the defect held. A relaxation stops, often at its first step in the second functional, once it is predicted to gain under 4 meV more in the first or 8 meV in the second, and that gain is counted. One that runs out of steps may have up to 50 meV left. The size correction (after Kumagai and Oba) uses a static permittivity of 6.0 to 6.7 by axis.", "Only its likeliest places were calculated, so a lower one may have been missed. Only the nearest neighbours are listed, so longer bonds may be left out.", "The remaining notes are on the crystal's structure and ground state.", "The gap in r²SCAN is typically 20 to 30% too narrow, by our tests."], "caution": "Some of these results are doubtful; see the notes after them.", "values": {"stable_charges": null, "transition_levels": null, "formation_energy_with_fermi_level_at_valence_band_top_eV": null, "formation_energy_with_fermi_level_in_mid_gap_eV": null}, "structure": {"cell": {"a": 4.851, "c": 9.269}, "sites": [["Cs", "1a", 0, 0, 0], ["Sb", "1b", 0, 0, 0.5], ["P", "2d", "1/3", "2/3", 0.3123], ["O", "2d", "1/3", "2/3", 0.1528], ["O", "6g", 0.0551, 0.3498, 0.3745]], "relaxed_in": "r²SCAN", "starting_structure": "a measured one from the Crystallography Open Database"}, "ground_state": {"method": "r²SCAN", "program": "our DFT code", "energy_above_hull_meV_per_atom": 0, "magnetic_order": "none"}, "notes_on_the_results": {"notes": ["The band edges are HSE06's, by our DFT code, 5.2 eV apart. Aligned by the mean electrostatic potential, HSE06's valence-band top lies 0.84 eV below r²SCAN's, and its conduction-band bottom 0.40 eV above r²SCAN's, whose gap is 4.00 eV with the supercell's settings. These values leave out spin–orbit coupling, which hardly changes the ground state's gap. Unless it is said below, a deep level stays put while those edges move, so its depth changes by that edge's shift.", "The defect's levels aren't settled, since at a charge of −1 the whole cell rearranged. Started from the same rearrangement, the perfect supercell gains nothing that matters in PBEsol, so the rearrangement is the defect's own, and reaches too far for this cell.", "The study goes on without counting those runs of the defect, so none of the numbers below is settled. That leaves no calculated state at a charge of −1, though one there may be stable. It may lie far lower, so any formation energy below may be far too high, and any charge beyond those that were calculated is a guess. As the Fermi level rises through the gap, the defect's charge goes from +1 to 0. (+1/0) lies 3.54 eV above the valence-band top and 1.70 eV below the conduction-band bottom: its electron traps itself on a single Sb (one with 6 O neighbours). That comes from the closed shell's own orbital, counted from the band edge, which avoids the self-interaction that spreads such a carrier. This level moves with that edge, so HSE06's shift is no part of its depth. In our tests an electron that spreads this far over its neighbours came out up to 1 eV deeper than in HSE06, where that charge often wasn't stable. A missing state could only deepen the donor level.", "At a charge of +1, it has 7 O at 2.70 to 2.94 Å. At a charge of 0 the defect has the trapped electron. 34% of its orbital is on one Sb, with 46% in all on five O nearby. The Sb's 6 bonds to O, of 1.96 Å, lengthen by between 0.09 and 0.20 Å.", "Formation energy, not settled: 0.84 eV with the Fermi level in mid-gap (−1.78 eV at the valence-band top and 1.76 eV at the conduction-band bottom), under the conditions of growth that favour the defect most, with a chemical potential, counted from the element at 0 K, of −2.94 eV for Cs, in equilibrium with solid CsPO₃ from the Materials Project, solid Cs₂Sb₃O(PO₄)₃ and solid Cs₂SbO₂(PO₄) (structure by analogy). Under the conditions that favour it least, it costs 1.67 eV more. Where the energy is below zero, the defect would form until it had moved the Fermi level.", "At a charge of 0 the defect can capture a hole from the valence-band top, which frees 3.54 eV. Its luminescence isn't settled, since its levels aren't, so these numbers are only for information. The atoms then move, by 5.9 amu^½ Å in mass-weighted distance, and give 1.68 eV to phonons, so the emission peaks at 1.86 eV. Of that relaxation, 0.37 eV is the correction for the cell's size, mostly for the ions' polarisation beyond it. The motion and its forces are only those within the cell. By the forces that set off that motion, the phonons' mean energy is 70 meV, and so the Huang–Rhys factor is 24. That makes the band 0.81 eV wide at half its height in the cold, and 0.86 eV at 300 K. The two states' parabolas cross 0.52 eV up, which is the classical barrier to capture without light. Any error in HSE06's gap passes into these energies.", "At a charge of −1 at least one starting structure didn't settle, or rearranged the whole cell, and is left out.", "These further numbers aren't settled. A state at a charge of −1 isn't counted, since the whole cell rearranged. If it is counted, then by r²SCAN's own states, at +1, 0 and −1, without the trapped one, (+1/−1) lies 1.52 eV below the conduction-band bottom."], "on_the_method": {"known_error": "This sort of defect wasn't checked systematically, but donors' levels deeper than 0.1 eV were 0.4 eV from measured ones on average, and anion vacancies' 0.6 eV; formation energies were 0.5 eV off for Schottky and Frenkel pairs, nearly all in halides, and a like calculation of neutral oxygen vacancies was 0.8 eV off."}}, "run_times": {"this_property": ["Our DFT code, r²SCAN single point (12 atoms, 75 k-points): 6 s on 4 vCPUs (AMD EPYC).", "Our DFT code, HSE06 single point with band energies (12 atoms, 32 k-points, bands at 1 k-point): 22 s on 16 vCPUs (AMD EPYC).", "Our DFT code, r²SCAN single point with band energies (12 atoms, 144 k-points, bands at 4 k-points): 9 s on 4 vCPUs (AMD EPYC).", "Our DFT code, r²SCAN DFPT Γ-point phonons, permittivity and Born charges with their ground state (12 atoms, 75 k-points, further k-points of its own for the field's response): 21 s on 16 vCPUs (AMD EPYC).", "pydefect, finite-size charge corrections, 9 runs: 2 to 4 s each on 4 vCPUs (AMD EPYC), summing to 25 s.", "Its runs, timed or not, include those on the perfect crystal, and any on an element, but not those behind its hull of competing phases."]}}